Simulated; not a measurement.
{"formula": "Zn2MnTaO6", "space_group": "P1", "property": "electronic permittivity and Born charges", "method": {"name": "HSE06 perturbation theory, with the ions held, on the structure from r²SCAN+U (U = 1.7 eV on Mn), in its magnetic order", "program": "dft", "known_error": "In our tests of HSE06 on 15 magnetic insulators, beside four in which it gave no value or didn't finish, the electronic permittivity was typically 6% from the measured one, and no crystal's mean error was much over 10%, except in two compounds of Eu, whose values were 20 and 51% too high."}, "notes": ["The indices and the reflectance, at normal incidence, hold well below the gap and above the vibrations, and the polarisability is by Clausius and Mossotti's relation. A single permittivity is a mean over directions, and the single index and the reflectance follow from the mean electronic permittivity. The principal indices are listed lowest first, and the birefringence is their spread.", "Tensors have x along a and y in the plane of a and b, and a Born tensor is that of the atom at its site's listed position, with a row for each direction of the field. An element's sites are numbered in the structure's order.", "The structure's stability wasn't tested in HSE06.", "The values leave out spin–orbit coupling.", "The remaining notes are on the crystal's structure and ground state.", "In our tests on oxides, the gap in r²SCAN with a U missed measured ones by 0.5 eV on average, and was about as often too wide as too narrow.", "r²SCAN+U can choose the wrong magnetic order, or give one to a crystal that really has none."], "caution": "Some of these results are doubtful; see the notes after them.", "values": {"electronic_permittivity": 4.82, "refractive_index": 2.19, "principal_refractive_indices": [2.097, 2.232, 2.25], "birefringence": 0.153, "reflectance_below_the_gap": 0.14, "electronic_polarisability_Å3_per_formula_unit": 14.4, "electronic_permittivity_tensor": [[4.95, 0.2, -0.15], [0.2, 4.72, 0.24], [-0.15, 0.24, 4.78]], "born_charges_e": [{"site": "Zn1", "mean": 2.3, "tensor": [[2.37, 0.05, 0.03], [0.05, 2.57, 0.2], [-0.09, 0.05, 1.95]]}, {"site": "Zn2", "mean": 2.39, "tensor": [[2.43, -0.11, -0.1], [0.25, 2.35, -0.15], [-0.07, 0.08, 2.39]]}, {"site": "Mn", "mean": 3.81, "tensor": [[4.0, 0.76, -0.24], [-0.09, 3.47, 0.41], [-0.26, 0.42, 3.95]]}, {"site": "Ta", "mean": 6.92, "tensor": [[7.03, -0.54, -0.21], [0.54, 6.75, 0.29], [0.13, 0.19, 6.99]]}, {"site": "O1", "mean": -2.56, "tensor": [[-2.69, 0.57, 1.2], [0.44, -2.37, -0.55], [1.21, -0.52, -2.61]]}, {"site": "O2", "mean": -2.55, "tensor": [[-2.12, -0.58, 0.57], [-0.55, -3.27, 0.79], [0.64, 0.94, -2.25]]}, {"site": "O3", "mean": -2.53, "tensor": [[-2.18, -0.36, 0.17], [-0.46, -2.78, 0.98], [0.01, 0.83, -2.64]]}, {"site": "O4", "mean": -2.65, "tensor": [[-2.77, 0.79, 1.0], [0.72, -2.56, -0.91], [1.01, -1.08, -2.61]]}, {"site": "O5", "mean": -2.5, "tensor": [[-2.85, -0.29, -1.03], [-0.41, -2.12, -0.64], [-0.96, -0.6, -2.54]]}, {"site": "O6", "mean": -2.63, "tensor": [[-3.21, -0.29, -1.39], [-0.48, -2.04, -0.41], [-1.63, -0.31, -2.65]]}]}, "structure": {"cell": {"a": 5.063, "b": 5.193, "c": 5.382, "alpha": 63.14, "beta": 89.75, "gamma": 61.9}, "sites": [["Zn", "1a", 0, 0, 0], ["Zn", "1a", 0.499, 0.017, 0.459], ["Mn", "1a", 0.7733, 0.4603, 0.3181], ["Ta", "1a", 0.2698, 0.4644, 0.8115], ["O", "1a", 0.0275, 0.5798, 0.0883], ["O", "1a", 0.1905, 0.9177, 0.6325], ["O", "1a", 0.3734, 0.9916, 0.0978], ["O", "1a", 0.5442, 0.3076, 0.587], ["O", "1a", 0.6637, 0.2978, 0.1038], ["O", "1a", 0.8992, 0.5745, 0.58]], "relaxed_in": "r²SCAN+U (U = 1.7 eV on Mn)", "starting_structure": "a calculated one from the Alexandria database"}, "ground_state": {"method": "r²SCAN+U", "program": "dft", "energy_above_hull_meV_per_atom": 56, "magnetic_order": "antiferromagnetic"}, "notes_on_the_results": {"notes": ["Those differ slightly, which adds to the error of any difference between the runs, and can by itself fail a check.", "The field's k-mesh was a little too coarse. So HSE06's response is corrected by half of the change that PBEsol+U shows from that mesh to a converged one, since HSE06's electronic permittivity changed by about that share in our tests. Uncorrected, the mean electronic permittivity is 4.76.", "Where the gap without exact exchange is narrow or closed, as it is here, HSE06's electronic permittivity can be far off."]}, "run_times": {"this_property": ["HSE06 single point (20 atoms, 24 k-points, spin-polarised): 5.3 min on 16 vCPUs (Intel Xeon).", "HSE06 DFPT permittivity and Born charges with their ground state (20 atoms, 24 k-points, spin-polarised): 27 min on 32 vCPUs (Intel Xeon).", "PBEsol+U single point, 4 runs (20 atoms, spin-polarised): from 10 s (24 k-points, light settings) to 49 s (48 k-points) on 4 vCPUs (Intel Xeon), summing to 92 s.", "PBEsol+U single point (20 atoms, 192 k-points, spin-polarised): 61 s on 16 vCPUs (Intel Xeon).", "PBEsol+U search for the lowest filling of the orbitals, 2 runs (20 atoms, 12 k-points, spin-polarised, light settings): 6 to 7 s each on 4 vCPUs (Intel Xeon).", "PBEsol+U single point with band energies, 2 runs (20 atoms, 192 k-points, spin-polarised): 45 s (bands at 29 k-points) and 3.0 min (bands at 154 k-points) on 16 vCPUs.", "PBEsol+U DFPT permittivity and Born charges with their ground state (20 atoms, 24 k-points, spin-polarised): 2.2 min on 16 vCPUs (Intel Xeon).", "PBEsol+U DFPT permittivity and Born charges with their ground state (20 atoms, 108 k-points, further k-points of its own for the field's response, spin-polarised): 2.6 min on 16 vCPUs (Intel Xeon).", "Together these used 19 vCPU-hours."]}}